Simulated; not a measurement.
{"formula": "Na4NdPu3S8", "space_group": "R-3m", "property": "band gap", "method": {"name": "HSE06, without phonons or spin–orbit coupling", "program": "our DFT code", "known_error": "We have no test on such magnets, and in our tests on four magnetic dioxides of actinides HSE06 missed the measured gap by 0.3 eV on average."}, "notes": ["Whether the gap is direct is left open, since the calculated cell is nearly 4 copies of a smaller one, whose bands it folds together.", "Real 4f levels can lie within the gap, and absorb light below it.", "Spin–orbit coupling, which is left out, splits a partly filled f shell, and may change this gap markedly.", "The remaining notes are on the crystal's structure and ground state.", "Nd is calculated as trivalent, with its 4f electrons held in the core, so their moment and levels are left out. Its PAW file is pslibrary's, regenerated with an added f projector that was set by agreement with VASP.", "A partly filled 5f shell has several states in r²SCAN, and a calculation can end in one that is up to 0.1 eV per atom above the lowest, with another gap and another ranking of the magnetic orders.", "r²SCAN puts the filled 5f levels of plutonium too high and the empty ones too low, so the real gap may be much wider than r²SCAN's.", "The ground state's values with spin–orbit coupling are our DFT code's without it, plus the changes that VASP finds in r²SCAN, since our DFT code can't add it with our PAW files that hold 4f electrons in the core.", "r²SCAN can choose the wrong magnetic order, or give one to a crystal that really has none."], "caution": "The crystal's structure or ground state is in some doubt; see the notes after the results.", "structure": {"cell": {"a": 8.192, "c": 19.819}, "sites": [["Na", "3a", 0, 0, 0], ["Na", "9e", 0.5, 0, 0], ["Nd", "3b", 0, 0, 0.5], ["Pu", "9d", 0.5, 0, 0.5], ["S", "6c", 0, 0, 0.2436], ["S", "18h", 0.165, 0.835, 0.0891]], "relaxed_in": "r²SCAN", "starting_structure": "a calculated one from the Alexandria database"}, "values": {"band_gap_eV": 2.31, "gap_type": null, "least_direct_gap_eV": null, "band_gap_with_spin_orbit_eV": null}, "ground_state": {"method": "r²SCAN", "program": "our DFT code", "energy_above_hull_meV_per_atom": 0, "band_gap_eV": 0.81, "band_gap_with_spin_orbit_eV": 0.66, "magnetic_order_without_4f_moments": "ferromagnetic", "kind_of_order_is_decided_in_this_method": false}, "notes_on_the_results": {"notes": ["HSE06 with spin–orbit coupling isn't set up here for magnets. The change that the coupling makes in VASP's r²SCAN would leave a gap of 2.16 eV, but what it does to this partly filled shell there needn't hold in HSE06.", "The remaining notes are on the crystal's structure and ground state.", "The ground state's moments on plutonium are the spins alone, without the orbital moments that spin–orbit coupling brings. The real moments on plutonium, and their order, may be quite different, or they may vanish.", "The magnetic order is undecided, since the lowest states are too close to rank with confidence.", "The ground state's band edges weren't searched for again with spin–orbit coupling, so its gap with that may be too wide."]}, "run_times": {"this_property": ["Our DFT code, HSE06 single point with band energies, 2 runs (16 atoms, 3×3×3 k-mesh, bands at 7 k-points, spin-polarised): 11 to 21 min each on 16 vCPUs (Intel Xeon).", "Our DFT code, PBEsol+U single point, 2 runs (16 atoms, 9 k-points, spin-polarised): 12 to 17 s each on 4 vCPUs.", "Our DFT code, PBEsol+U search for the lowest filling of the orbitals (16 atoms, 9 k-points, spin-polarised, light settings): 3.0 min on 4 vCPUs (Intel Xeon).", "Together these used 8.9 vCPU-hours."]}}